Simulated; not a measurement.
{"formula": "AgSn", "space_group": "P6_3/mmc", "property": "Bader charges", "method": {"name": "r²SCAN, with Bader's analysis of the density", "program": "our DFT code", "known_error": "In our tests on over 100 crystals, our DFT code's and VASP's mean charges of an element differed by 0.01 e in the median, and by about 0.3 e at most, in perchlorates, where our DFT code's match a calculation with all the electrons."}, "notes": ["A Bader charge is not an oxidation state: in a salt it's usually smaller, and in an alloy it also counts how the atoms share the space.", "Our own script averages the atoms' charges, and gives any maximum of the density on a bond between two like atoms of a non-metal or metalloid to those atoms.", "Electrons between the atoms, as in an electride, count as an atom's unless the density has a maximum there.", "The values leave out spin–orbit coupling.", "The remaining notes are on the crystal's structure and ground state.", "r²SCAN puts grey tin, the reference for Sn, about 0.1 eV per atom too far below white tin, the metal (against the real difference in Mehl et al., arXiv:2010.07168). So a metal's formation energy can be about 0.1 eV too high for each Sn atom, as our fit to measured intermetallics also finds, with a wide scatter. That changes its energy above the hull only where elemental Sn is a competing phase."], "structure": {"cell": {"a": 4.376, "c": 5.577}, "sites": [["Ag", "2a", 0, 0, 0], ["Sn", "2c", "1/3", "2/3", 0.25]], "relaxed_in": "r²SCAN", "starting_structure": "a calculated one from the Alexandria database"}, "values": {"mean_charges_e": {"Ag": -0.32, "Sn": 0.32}, "mean_basin_volumes_Å3": {"Ag": 20.7, "Sn": 25.5}}, "ground_state": {"method": "r²SCAN", "program": "our DFT code", "energy_above_hull_meV_per_atom": 99, "magnetic_order": "none"}, "run_times": {"this_property": ["Our DFT code, r²SCAN single point with Bader charges (4 atoms, 2,700 k-points): 13 s on 4 vCPUs (AMD EPYC)."]}}